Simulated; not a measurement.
{"formula": "In2CrTeO8", "space_group": "Cmmm", "property": "relaxed structure and formation energy", "method": {"name": "r²SCAN", "program": "dft", "known_error": "On oxides and halides in our tests, it missed measured formation enthalpies by 0.07 eV per atom and volumes by 1% on average. Its competing phases and elements may have used one too. Put on one zero, their energies agreed within 0.13 meV per atom in nine of ten, but about one magnetic run in fifty ended in another state."}, "notes": ["A learned potential took the relaxation's first steps, and DFT finished it. No distortion of lower symmetry was looked for, except any that an order of spins or orbitals brings, so the crystal may be unstable against one.", "The values with spin–orbit coupling rest on a further run, with no atom moved and the spins started along c. All the others leave it out.", "The hull is built from a list of measured and predicted phases of these elements, in the same method. Most of those were relaxed by a learned potential and then loosely by DFT, which in a few left the potential's cell as it was.", "In our tests the cohesive energies of 22 transition metals missed by 0.4 eV per atom on average, and a compound carries its elements' errors in proportion.", "A label such as O1 counts that element's sites, in the structure's order.", "Our list of phases has no other structure of this formula, so none was compared.", "Its gap is called direct or indirect in the zone of the magnetic cell, which is twice as large as the crystal's primitive cell and folds its bands.", "r²SCAN can choose the wrong magnetic order, or give one to a crystal that really has none."], "caution": "Some of these results are doubtful; see the notes after them.", "structure": {"cell": {"a": 6.569, "b": 6.861, "c": 6.245}, "sites": [["In", "4k", 0, 0, 0.2448], ["Cr", "2b", 0.5, 0, 0], ["Te", "2c", 0.5, 0, 0.5], ["O", "4g", 0.2216, 0, 0], ["O", "4h", 0.2103, 0, 0.5], ["O", "8n", 0, 0.3207, 0.2566]], "relaxed_in": "r²SCAN", "before_relaxation": {"source": "a calculated one from the Alexandria database", "space_group": "Cmmm", "cell": {"a": 6.657, "b": 6.979, "c": 6.337}, "sites": [["In", "4k", 0, 0, 0.2455], ["Cr", "2b", 0.5, 0, 0], ["Te", "2c", 0.5, 0, 0.5], ["O", "4g", 0.219, 0, 0], ["O", "4h", 0.2095, 0, 0.5], ["O", "8n", 0, 0.3211, 0.2572]]}}, "values": {"formation_energy_eV_per_atom": -1.641, "energy_above_hull_meV_per_atom": 92, "cohesive_energy_eV_per_atom": 4.41, "band_gap_eV": 0.69, "gap_is_direct": true, "least_direct_gap_eV": 0.69, "density_g_per_cm3": 6.34, "volume_Å3_per_atom": 11.73, "magnetic_order": "antiferromagnetic", "kind_of_order_is_decided_in_this_method": true, "net_moment_μB_per_formula_unit": 0.0, "formation_energy_with_spin_orbit_eV_per_atom": -1.633, "band_gap_with_spin_orbit_eV": 0.69, "dimensions_of_bonding": 3, "is_polar": false, "nearest_neighbours_Å": {"Cr–O": 1.83, "Te–O": 1.9, "In–O": 2.11}, "neighbours": {"In": "6 O (4 at 2.11 and 2 at 2.20 Å) [InO₆ octahedron, angles 82 to 95°]", "Cr": "6 O (2 at 1.83 and 4 at 2.02 Å) [CrO₆ octahedron, uneven bonds, angles 75 to 105°]", "Te": "6 O (2 at 1.90 and 4 at 1.96 Å) [TeO₆ octahedron, angles 78 to 102°]", "O1": "1 Cr at 1.83 Å and 2 In at 2.11 Å", "O2": "1 Te at 1.90 Å and 2 In at 2.11 Å", "O3": "1 Te at 1.96 Å, 1 Cr at 2.02 Å and 1 In at 2.20 Å"}, "shortest_distances_of_other_pairs_Å": {"In–In": 3.06, "In–Cr": 3.62}, "lowest_mixture_of_other_formulas": [{"formula": "In2TeO6", "space_group": "P321", "share_of_atoms": 0.75, "formation_energy_eV_per_atom": -1.581, "structure_is_from": "the Materials Project"}, {"formula": "CrO2", "space_group": "P4_2/mnm", "share_of_atoms": 0.25, "formation_energy_eV_per_atom": -2.185, "structure_is_from": "the Materials Project"}], "energy_above_that_mixture_meV_per_atom": 92}, "notes_on_the_results": {"notes": ["Through its 6 O, In shares edges with 2 In, and corners with 4 Cr and 4 Te. Through its 6 O, Cr shares edges with 2 Te, and corners with 8 In. Through its 6 O, Te shares edges with 2 Cr, and corners with 8 In.", "The formation energy is relative to tetragonal In, antiferromagnetic bcc Cr, trigonal Te and O₂ molecules.", "Without a U, the gap in r²SCAN of a compound with moments on an open d shell can be several times too narrow."]}, "run_times": {"relaxation_and_ground_state": ["The learned potential PET-OMat, first guess at the structure, which DFT may not use (12 atoms): 10 s on 4 vCPUs (Intel Xeon).", "r²SCAN single point, 13 runs: from 9 s (12 atoms, 96 k-points, light settings) to 28 s (12 atoms, 256 k-points, spin-polarised) on 4 vCPUs (AMD EPYC), summing to 3.6 min.", "r²SCAN single point, 5 runs (24 atoms, spin-polarised): from 6 s (64 k-points, light settings) to 16 s (128 k-points) on 16 vCPUs (AMD EPYC), summing to 47 s.", "r²SCAN relaxation (12 atoms, 144 k-points, spin-polarised, 6 steps): 11 s on 16 vCPUs (AMD EPYC).", "r²SCAN single point with band energies, 3 runs (24 atoms, spin-polarised): from 11 s (40 k-points, bands at 11 k-points) to 40 s (128 k-points, bands at 132 k-points) on 16 vCPUs (AMD EPYC), summing to 67 s.", "r²SCAN+SOC single point with band energies (24 atoms, 40 k-points, bands at 11 k-points): 3.0 min on 16 vCPUs (AMD EPYC).", "Together these used 96 vCPU-minutes."]}}